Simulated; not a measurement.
{"formula": "C2H12GaN2O11P3", "space_group": "Cc", "property": "relaxed structure and formation energy", "method": {"name": "r²SCAN+rVV10", "program": "dft", "known_error": "On molecular and organic crystals with hydrogen in our tests, none with a Hubbard U, it put 14 formation energies 0.1 eV per atom below their measured enthalpies, and made volumes 5% too small, on average. Its competing phases and elements may have used any of our builds. Put on one zero, their energies agreed within 0.13 meV per atom in nine of ten, but about one magnetic run in fifty ended in another state."}, "notes": ["The hull is built from a list of measured and predicted phases of these elements, in the same method. Most of those were relaxed by a learned potential and then loosely by DFT, which in a few left the potential's cell as it was.", "The formation energy leaves out zero-point energy, which matters with so much hydrogen, and in our tests those of compounds rich in N–H bonds lay 0.06 to 0.19 eV per atom below their measured enthalpies.", "The groups are judged by their atoms' distances, and leave out bonds to metals.", "A label such as N1 counts that element's sites, in the structure's order.", "Our list of phases has no other structure of this formula, so none was compared.", "The gap in r²SCAN+rVV10 is typically 20 to 30% too narrow, by our tests."], "values": {"formation_energy_eV_per_atom": -1.34, "energy_above_hull_meV_per_atom": 28, "cohesive_energy_eV_per_atom": 4.5, "band_gap_eV": 5.71, "gap_is_direct": false, "least_direct_gap_eV": 5.73, "density_g_per_cm3": 2.39, "volume_Å3_per_atom": 9.01, "magnetic_order": "none", "covalent_groups_of_non_metals_per_formula_unit": {"C2H10N2": 1, "H2PO4": 1, "P2O7": 1}, "dimensions_of_bonding": 1, "is_polar": true, "nearest_neighbours_Å": {"H–O": 1.01, "N–H": 1.03, "H–C": 1.09, "P–O": 1.5, "Ga–O": 1.93}, "neighbours": {"N1 and N2": "3 H at 1.03 to 1.04 Å and 1 C at 1.48 Å", "H1": "1 O at 1.01 Å, facing 1 O at 1.55 Å (O–H···O 171°)", "H2": "1 N at 1.04 Å, facing 1 O at 1.67 Å (N–H···O 162°)", "H3, H5, H9 and H10": "1 N at 1.03 Å, facing 1 O at 1.78 to 1.91 Å (N–H···O 141 to 162°)", "H4": "1 N at 1.03 Å, facing 1 O at 2.12 Å (N–H···O 172°)", "H6": "1 O at 1.03 Å, facing 1 O at 1.49 Å (O–H···O 177°)", "H7, H8, H11 and H12": "1 C at 1.09 Å", "Ga": "6 O at 1.93 to 1.99 Å [GaO₆ octahedron, angles 83 to 96°]", "C1 and C2": "2 H at 1.09 Å (109 to 110° apart), 1 N at 1.48 Å and 1 C at 1.51 Å (N–C–C 109 to 110°)", "P1, P2 and P3": "4 O at 1.50 to 1.64 Å", "O1": "1 P at 1.52 Å", "O2, O4, O5, O7, O8 and O10": "1 P at 1.50 to 1.53 Å and 1 Ga at 1.93 to 1.99 Å (P–O–Ga 125 to 146°)", "O3 and O11": "1 H at 1.01 to 1.03 Å and 1 P at 1.56 to 1.59 Å", "O6": "1 H at 1.49 Å (bonded to another atom) and 1 P at 1.50 Å", "O9": "2 P at 1.61 and 1.64 Å (121° apart)"}, "lowest_mixture_of_other_formulas": [{"formula": "NH4H2PO4", "space_group": "Fdd2", "share_of_atoms": 0.29, "formation_energy_eV_per_atom": -1.296, "structure_is_from": "the Materials Project"}, {"formula": "(NH4)3Ga2(PO4)3", "space_group": "C2/c", "share_of_atoms": 0.258, "formation_energy_eV_per_atom": -1.506, "structure_is_from": "the Materials Project"}, {"formula": "GaHP2O7", "space_group": "P2_1/c", "share_of_atoms": 0.177, "formation_energy_eV_per_atom": -2.19, "structure_is_by_analogy": true}, {"formula": "(NH4)4P4O12", "space_group": "Cmce", "share_of_atoms": 0.145, "formation_energy_eV_per_atom": -1.334, "structure_is_from": "the Materials Project"}, {"formula": "CH4", "space_group": "I-43m", "share_of_atoms": 0.081, "formation_energy_eV_per_atom": -0.258, "structure_is_from": "the Materials Project"}, {"formula": "C", "share_of_atoms": 0.048}], "energy_above_that_mixture_meV_per_atom": 28}, "measured": ["Measured at 293 K: a = 8.614 Å, b = 14.929 Å, c = 9.311 Å and β = 106.54° (Chippindale, Chemistry of Materials, 2000; COD 4000029). The relaxed volume is 2.6% smaller. In the measured cell, the relaxed fractional coordinates put every atom but H within 0.10 Å of its measured place, and every H within 0.32 Å. A measured place of H is often rough, above all where it was found with X-rays, which hardly see H and put it too near the atom that it is bonded to.", "Measured: volume 9.26 Å³/atom (293 K, diffraction)."], "structure": {"cell": {"a": 8.516, "b": 14.814, "c": 9.289, "beta": 107.51}, "sites": [["N", "4a", 0, 0.1635, 0], ["N", "4a", 0.1736, 0.253, 0.7047], ["H", "4a", 0.0263, 0.1991, 0.3648], ["H", "4a", 0.0233, 0.2114, 0.0857], ["H", "4a", 0.0855, 0.1125, 0.0364], ["H", "4a", 0.1208, 0.3154, 0.6739], ["H", "4a", 0.113, 0.2064, 0.6242], ["H", "4a", 0.1459, 0.0238, 0.3104], ["H", "4a", 0.2198, 0.284, 0.9341], ["H", "4a", 0.2553, 0.1692, 0.8942], ["H", "4a", 0.2933, 0.2563, 0.7011], ["H", "4a", 0.3853, 0.3631, 0.4906], ["H", "4a", 0.4193, 0.2383, 0.332], ["H", "4a", 0.4492, 0.348, 0.2668], ["Ga", "4a", 0.1699, 0.4907, 0.5605], ["C", "4a", 0.1732, 0.2271, 0.8589], ["C", "4a", 0.4997, 0.2976, 0.3538], ["P", "4a", 0.0737, 0.3663, 0.275], ["P", "4a", 0.4128, 0.0347, 0.2385], ["P", "4a", 0.436, 0.4389, 0.8865], ["O", "4a", 0.0175, 0.2696, 0.2386], ["O", "4a", 0.032, 0.4414, 0.8922], ["O", "4a", 0.0788, -0.002, 0.3767], ["O", "4a", 0.1605, 0.3768, 0.4442], ["O", "4a", 0.1805, 0.4017, 0.1828], ["O", "4a", 0.2395, 0.0659, 0.2155], ["O", "4a", 0.3161, 0.4221, 0.7312], ["O", "4a", 0.3691, 0.4759, 1.0071], ["O", "4a", 0.4067, 0.0757, 0.7333], ["O", "4a", 0.4809, 0.0643, 0.1114], ["O", "4a", 0.5145, 0.3436, 0.9457]], "relaxed_in": "r²SCAN+rVV10", "before_relaxation": {"source": "a measured one from the Crystallography Open Database", "space_group": "Cc", "cell": {"a": 8.614, "b": 14.929, "c": 9.311, "beta": 106.54}, "sites": [["N", "4a", 0, 0.161, 0], ["N", "4a", 0.1613, 0.2526, 0.6962], ["H", "4a", 0.0093, 0.203, 0.3619], ["H", "4a", 0.0507, 0.2042, 0.0821], ["H", "4a", 0.0663, 0.1051, 0.0132], ["H", "4a", 0.0919, 0.3071, 0.667], ["H", "4a", 0.1171, 0.2032, 0.6236], ["H", "4a", 0.1393, 0.032, 0.3209], ["H", "4a", 0.206, 0.2729, 0.9244], ["H", "4a", 0.2311, 0.169, 0.8809], ["H", "4a", 0.2744, 0.2668, 0.695], ["H", "4a", 0.3879, 0.3538, 0.5036], ["H", "4a", 0.4265, 0.2411, 0.3372], ["H", "4a", 0.4421, 0.3402, 0.2684], ["Ga", "4a", 0.1625, 0.4905, 0.555], ["C", "4a", 0.162, 0.2235, 0.8515], ["C", "4a", 0.4922, 0.2974, 0.3512], ["P", "4a", 0.0702, 0.3669, 0.2707], ["P", "4a", 0.4093, 0.0332, 0.2379], ["P", "4a", 0.4241, 0.4364, 0.8774], ["O", "4a", 0.0155, 0.2714, 0.2342], ["O", "4a", 0.0218, 0.443, 0.8912], ["O", "4a", 0.0672, 0.0026, 0.3707], ["O", "4a", 0.1544, 0.378, 0.4397], ["O", "4a", 0.1752, 0.4031, 0.1794], ["O", "4a", 0.238, 0.0632, 0.2151], ["O", "4a", 0.3103, 0.4218, 0.7242], ["O", "4a", 0.3547, 0.4741, 0.9956], ["O", "4a", 0.4056, 0.0749, 0.7317], ["O", "4a", 0.4784, 0.0641, 0.1146], ["O", "4a", 0.4966, 0.3417, 0.936]]}}, "notes_on_the_results": {"notes": ["DFT reaches this structure both by itself and after a learned potential has taken the relaxation's first steps. No distortion of lower symmetry was looked for, except any that an order of spins or orbitals brings, so the crystal may be unstable against one.", "Through its 6 O, Ga shares corners with 6 P. Through their 4 O, P1 and P2 each share corners with 2 Ga and 1 P (P–O–P 121°). Through its 4 O, P3 shares corners with 2 Ga. That count leaves out N and C.", "The strongest bonds, judged by their lengths, form chains and separate C₂H₁₀N₂ groups, and the shortest contact between those is H–O at 1.49 Å. That joins two of one kind of part, and not parts of different kinds. Between atoms other than H it is O–O at 2.52 Å.", "The formation energy is relative to N₂ molecules, H₂ molecules, α-Ga, graphite, black P (measured enthalpies usually start from red P or else from white P, which lies higher) and O₂ molecules.", "The relaxed crystal is itself among the listed phases, and the Materials Project or the COD lists a sample in its space group.", "No moments survive from a start with parallel spins.", "The band gap is indirect, from the zone-boundary point k = (0, 1, 0) to Γ. The least direct gap lies at Γ. Here k is in the reciprocal axes of the conventional cell."]}, "run_times": {"relaxation_and_ground_state": ["The learned potential PET-MAD, first guess at the structure, which DFT may not use (62 atoms): 27 s on 4 vCPUs (Intel Xeon).", "r²SCAN+rVV10 single point, 2 runs (62 atoms, 3×3×3 k-mesh, spin-polarised): 25 to 36 s each on 16 vCPUs (AMD EPYC).", "r²SCAN+rVV10 relaxation, 4 runs (62 atoms): from 18 s (18 k-points, 3 steps) to 50 s (3×3×3 k-mesh, 10 steps) on 16 vCPUs (AMD EPYC), summing to 2.3 min.", "r²SCAN+rVV10 single point with band energies, 2 runs (62 atoms, 3×3×3 k-mesh): 27 s (bands at 20 k-points) and 48 s (bands at 58 k-points) on 16 vCPUs (AMD EPYC).", "Together these used 75 vCPU-minutes."]}}